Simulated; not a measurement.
{"formula": "KCuAm2S4", "space_group": "Cmcm", "property": "plasma frequency and Fermi velocity", "method": {"name": "r²SCAN", "program": "The DFT code and BoltzTraP2 26.3.1", "known_error": "In our tests on 28 metals, its plasma frequencies missed the measured ones by 13% in the median and were mostly too high, most of all in the magnets Fe and FeSn, at 1.7 and 2.6 times the measured."}, "notes": ["BoltzTraP2 interpolated the bands from 1776 irreducible k-points. The sums over the Fermi surface are at 300 K, without spin–orbit coupling. The plasma frequency is Drude's, unscreened. All electrons are taken to have one mean free path λ, which isn't calculated. Correlations that make electrons heavier are left out.", "In reality an actinide's 5f bands are much changed by spin–orbit coupling and by correlation, which are left out, so these figures are only a rough guide wherever those bands reach the Fermi level.", "These are the figures of the magnetic order that is given, and can change much with that order.", "The remaining notes are on the crystal's structure and ground state.", "Nearly all the compounds of Am from which the hull is built are copies of like elements' compounds, so a missing competing phase is likelier than usual.", "A partly filled 5f shell has several states in r²SCAN, and a calculation can end in one that is up to 0.1 eV per atom above the lowest, with another gap and another ranking of the magnetic orders. In our tests against measurement, r²SCAN bound trivalent americium too weakly, by about 0.8 eV for each Am atom, and tetravalent by 0.4. So it can make americium divalent where it really isn't.", "The ground state's moments on americium are the spins alone, without the orbital moments that spin–orbit coupling brings. In trivalent americium, the usual kind, the orbital moment cancels the spin, so americium may really have no moment.", "r²SCAN puts the filled 5f levels of americium too high and the empty ones too low, which can close a gap, and then makes its magnetic order unreliable.", "r²SCAN can give a metal moments that are too large, or that the real one lacks, and can choose the wrong order."], "caution": "The crystal's structure or ground state is in some doubt; see the notes after the results.", "structure": {"cell": {"a": 4.029, "b": 13.709, "c": 13.821}, "sites": [["K", "4c", 0, 0.1054, 0.25], ["Cu", "4c", 0, 0.8353, 0.25], ["Am", "8f", 0, 0.3658, 0.0592], ["S", "4a", 0, 0, 0], ["S", "4c", 0, 0.4245, 0.25], ["S", "8f", 0, 0.2618, 0.6139]], "relaxed_in": "r²SCAN", "starting_structure": "a guess, made by putting other elements into another crystal's structure, with its cell estimated from like compounds, by learned potentials and a fit to DFT's volumes"}, "values": {"plasma_frequency_eV": 1.35, "rms_fermi_velocity_1e5_m_per_s": 1.7, "resistivity_times_mean_free_path_1e-16_ohm_m2": 49.9, "lowest_plasma_frequency_eV": 0.91, "highest_plasma_frequency_eV": 1.83, "resistivity_times_mean_free_path_along_best_axis_1e-16_ohm_m2": 30.8, "resistivity_times_mean_free_path_along_worst_axis_1e-16_ohm_m2": 92.7, "spin_polarisation_of_current_percent": 100}, "ground_state": {"method": "r²SCAN", "program": "dft", "energy_above_hull_meV_per_atom": 0, "magnetic_order": "ferromagnetic"}, "notes_on_the_results": {"notes": ["The plasma frequency is 1.83 eV along a, 1.14 along c and 0.91 along b, with a root mean square of 1.35.", "The resistivity times λ is 30.8 × 10⁻¹⁶ Ω m² along a, 59.2 along c and 92.7 along b, with a harmonic mean of 49.9.", "The mean plasma frequency is 1.35 eV for the majority spin and 0.00 eV for the minority spin, which add in squares. In these sums the two spins have 0.58 and 0.00 states per eV and atom. With one relaxation time, the current's spin polarisation is 100%, in favour of the majority spin.", "The remaining notes are on the crystal's structure and ground state.", "Spin–orbit coupling takes the ground state's density of states at the Fermi level from 0.60 to 0.82 per eV per atom. So large a change may come from a sharp peak, and is then unreliable."]}, "run_times": {"this_property": ["r²SCAN single point with band energies, 16 runs (16 atoms, 240 k-points, spin-polarised): from 2.0 min (bands at 50 k-points) to 8.9 min (bands at 258 k-points) on 16 vCPUs (Intel Xeon), summing to 81 min.", "BoltzTraP2, band interpolation and Boltzmann transport, 5 runs (16 atoms, 14 bands): from 2 s (50 irreducible k-points) to 21 s (1,776 irreducible k-points) on 4 vCPUs (AMD EPYC), summing to 34 s.", "Together these used 22 vCPU-hours."]}}